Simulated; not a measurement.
{"formula": "Ni4B3", "space_group": "Pnma", "property": "relaxed structure and formation energy", "method": {"name": "r²SCAN", "program": "dft", "known_error": "On alloys and other crystals with few anions or none in our tests, it missed measured formation enthalpies by 0.05 eV per atom and volumes by 1.5% on average. Its competing phases and elements may have used one too. Put on one zero, their energies agreed within 0.13 meV per atom in nine of ten, but about one magnetic run in fifty ended in another state."}, "notes": ["A learned potential took the relaxation's first steps, and DFT finished it. No distortion of lower symmetry was looked for, except any that an order of spins or orbitals brings, so the crystal may be unstable against one.", "The hull is built from a list of measured and predicted phases of these elements, in the same method. Most of those were relaxed by a learned potential and then loosely by DFT, which in a few left the potential's cell as it was.", "In our tests the cohesive energies of 22 transition metals missed by 0.4 eV per atom on average, and a compound carries its elements' errors in proportion.", "The states at the Fermi level are averaged over about 0.1 eV.", "A label such as Ni1 counts that element's sites, in the structure's order.", "The formation energy is relative to ferromagnetic fcc Ni and α-rhombohedral B."], "structure": {"cell": {"a": 11.835, "b": 2.981, "c": 6.512}, "sites": [["Ni", "4c", 0.0503, 0.25, 0.251], ["Ni", "4c", 0.1231, 0.25, 0.6694], ["Ni", "4c", 0.2995, 0.25, 0.8817], ["Ni", "4c", 0.3515, 0.25, 0.4927], ["B", "4c", 0.0253, 0.25, 0.9371], ["B", "4c", 0.2426, 0.25, 0.185], ["B", "4c", 0.4604, 0.25, 0.9782]], "relaxed_in": "r²SCAN", "before_relaxation": {"source": "a measured one from the Crystallography Open Database", "space_group": "Pnma", "cell": {"a": 11.954, "b": 2.982, "c": 6.568}, "sites": [["Ni", "4c", 0.0503, 0.25, 0.249], ["Ni", "4c", 0.1244, 0.25, 0.6675], ["Ni", "4c", 0.2998, 0.25, 0.8788], ["Ni", "4c", 0.3516, 0.25, 0.4912], ["B", "4c", 0.0315, 0.25, 0.9328], ["B", "4c", 0.2435, 0.25, 0.1792], ["B", "4c", 0.4644, 0.25, 0.9815]]}}, "values": {"formation_energy_eV_per_atom": -0.283, "energy_above_hull_meV_per_atom": 0, "cohesive_energy_eV_per_atom": 5.59, "band_gap_eV": 0.0, "states_at_fermi_level_per_eV_per_atom": 0.39, "unenhanced_sommerfeld_coefficient_mJ_per_K2_per_mol_of_atoms": 0.91, "density_g_per_cm3": 7.72, "volume_Å3_per_atom": 8.21, "magnetic_order": "none", "dimensions_of_bonding": 3, "is_polar": false, "nearest_neighbours_Å": {"B–B": 1.78, "Ni–B": 2.01}, "neighbours": {"Ni1": "7 B at 2.06 to 2.32 Å and 6 Ni (2 at 2.47, 2 at 2.53 and 2 at 2.59 Å)", "Ni2": "6 B (1 at 2.09, 1 at 2.15 and 4 at 2.18 Å) and 7 Ni at 2.50 to 2.60 Å", "Ni3": "4 B (1 at 2.01, 2 at 2.03 and 1 at 2.09 Å) and 8 Ni at 2.44 to 2.61 Å", "Ni4": "6 B at 2.11 to 2.38 Å and 7 Ni at 2.44 to 2.61 Å", "B1 and B3": "2 B at 1.78 to 1.80 Å (111 to 113° apart) and 7 Ni at 2.01 to 2.18 Å", "B2": "9 Ni at 2.03 to 2.38 Å"}, "lowest_mixture_of_other_formulas": [{"formula": "NiB", "space_group": "Cmcm", "share_of_atoms": 0.571, "formation_energy_eV_per_atom": -0.245, "structure_is_from": "the Materials Project"}, {"formula": "Ni2B", "space_group": "I4/mcm", "share_of_atoms": 0.429, "formation_energy_eV_per_atom": -0.288, "structure_is_from": "the Materials Project"}], "energy_above_that_mixture_meV_per_atom": -19}, "measured": ["Measured at an unlisted temperature: a = 11.954 Å, b = 2.982 Å and c = 6.568 Å (Acta Chemica Scandinavica, 1967; COD 1510943). The relaxed volume is 1.9% smaller. In the measured cell, the relaxed fractional coordinates put every atom within 0.08 Å of its measured place.", "Measured: density 7.55 g/cm³ (o-Ni4B3, orthorhombic).", "Measured: formation enthalpy -179.1 kJ/mol (orthorhombic, 298 K).", "Measured: formation enthalpy -179.1 kJ/mol, or -0.2652 eV/atom (orthorhombic, 298 K).", "Measured: volume 8.36 Å³/atom (diffraction)."], "notes_on_the_results": {"notes": ["Another structure of this formula, a measured one (COD 1510942) in space group C2/c, lies 3 meV per atom above the crystal, which counts as a tie, and has nearly the same volume.", "The relaxed crystal is itself among the listed phases, one from the Materials Project, and the Materials Project or the COD lists a sample in its space group.", "No lower state came from starting with parallel or opposed spins."]}, "run_times": {"relaxation_and_ground_state": ["The learned potential PET-OMat, first guess at the structure, which DFT may not use (28 atoms): 8 s on 4 vCPUs (Intel Xeon).", "r²SCAN single point, 13 runs: from 26 s (28 atoms, 144 k-points, spin-polarised, light settings) to 2.1 min (56 atoms, 80 k-points, spin-polarised, light settings) on 4 vCPUs, summing to 12 min.", "r²SCAN relaxation (28 atoms, 168 k-points, 6 steps): 75 s on 4 vCPUs (Intel Xeon 6975P-C).", "r²SCAN single point with band energies (28 atoms, 198 k-points, bands at 190 k-points): 2.0 min on 4 vCPUs (Intel Xeon 6975P-C).", "Together these used 61 vCPU-minutes."]}}